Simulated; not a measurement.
{"formula": "K4ZnAs2", "space_group": "R-3m", "property": "point defect", "of": {"defect": "K vacancy", "site": ["K", "6c", 0, 0, 0.2085]}, "method": {"name": "HSE06 supercell at one k-point, with the atoms held where r²SCAN+rVV10 left them after a search in PBEsol, and corrected for its size", "program": "VASP 6.6.1, with our DFT code for the band gap and the permittivities, and pydefect 0.10.1 for the correction", "known_error": "This sort of defect wasn't checked systematically, but donors' levels deeper than 0.1 eV were 0.3 eV from measured ones on average, and anion vacancies' 0.5 eV; it binds localised holes less deeply than our study in r²SCAN, by up to 2 eV in the widest gaps."}, "notes": ["The remaining notes are on the crystal's structure and ground state.", "The gap in r²SCAN+rVV10 is typically 20 to 30% too narrow, by our tests."], "caution": "Some of these results are doubtful; see the notes after them.", "structure": {"cell": {"a": 5.69, "c": 26.706}, "sites": [["K", "6c", 0, 0, 0.2085], ["K", "6c", 0, 0, 0.3829], ["Zn", "3a", 0, 0, 0], ["As", "6c", 0, 0, 0.0854]], "relaxed_in": "r²SCAN+rVV10", "starting_structure": "a measured one from the Crystallography Open Database"}, "values": {"stable_charges": null, "transition_levels": null}, "ground_state": {"method": "r²SCAN+rVV10", "program": "our DFT code", "energy_above_hull_meV_per_atom": 0, "magnetic_order": "none"}, "notes_on_the_results": {"notes": ["Charges from +1 to −1 were calculated, in a supercell of 56 atoms whose images lie 11.4 Å apart. There, at one mean-value k-point, away from Γ, VASP relaxed six defect structures with PBEsol, and then, with r²SCAN+rVV10, the best at each charge that the defect held. A relaxation stops, often at its first step in the second functional, once it is predicted to gain under 4 meV more in the first or 8 meV in the second, and that gain is counted. One that runs out of steps may have up to 50 meV left. The size correction (after Kumagai and Oba) uses a static permittivity of 6.4 to 10.3 by axis. Of two sites it is on the one that is lowest at a charge of −1, by 0.03 eV in PBEsol. Its other charges were started only there, and on another site its levels may differ.", "VASP then ran HSE06 on three of the defect's structures and on the perfect cell, with the atoms held. Those are the states that were stable in r²SCAN or might become so, and the hybrid hasn't tested any other charge. The valence-band top is the perfect cell's highest level, moved by r²SCAN's step from its k-point to the true top, and the gap of 1.4 eV is HSE06's by our DFT code.", "Its levels in HSE06 aren't settled, since not every run finished soundly.", "Counting from the valence-band top, the study from r²SCAN+rVV10's energies, in the same gap, has (0/−1) at 0.71 eV. That study's energy at a charge of 0 isn't plain r²SCAN's, whose self-interaction tends to spread a carrier. The trapped hole's energy is taken from its orbital, as calculated in the same structure without that carrier.", "These further numbers aren't settled. By HSE06's own states, at 0 and −1, (0/−1) lies 0.33 eV above the valence-band top."]}, "run_times": {"this_property": ["Our DFT code, r²SCAN single point, 2 runs (7 atoms): 5 s (32 k-points) and 8 s (196 k-points) on 4 vCPUs (AMD EPYC).", "Our DFT code, r²SCAN single point with band energies, 3 runs (7 atoms, 32 k-points): from 6 s (bands at 12 k-points) to 10 s (bands at 47 k-points) on 4 vCPUs (AMD EPYC), summing to 23 s.", "Our DFT code, HSE06 single point (7 atoms, 64 k-points): 46 s on 16 vCPUs (AMD EPYC).", "Our DFT code, r²SCAN single point with band energies (7 atoms, 108 k-points, bands at 4 k-points): 6 s on 4 vCPUs (AMD EPYC).", "Our DFT code, r²SCAN DFPT Γ-point phonons, permittivity and Born charges with their ground state (7 atoms, 108 k-points, further k-points of its own for the field's response): 30 s on 16 vCPUs (AMD EPYC).", "pydefect, finite-size charge corrections, 13 runs: 2 to 4 s each on 4 vCPUs, summing to 34 s.", "Its runs, timed or not, include those on the perfect crystal, and the semilocal search for the defect's structures."]}}